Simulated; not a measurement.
{"step": "Ta(CH3O)(NH2)* → Ta(NH2)* + CH3O*", "face": "ε-TaN(10-11)", "about": "Part of a network of reactions for the thermal atomic layer deposition of TaN on itself. The slab was cut from the crystal at rev-vdW-DF2's lattice (a = 5.210, c = 2.913 Å), and is 9.2 Å thick, with its lowest 58% of atoms held and N outermost. In rev-vdW-DF2 it had the lowest surface energy of 12 endings with the film's own formula, of 4 low-index faces that aren't polar, each in its smallest cell. In rev-vdW-DF2's tests of this slab with Cl, CO and an adatom, a finer k-mesh than the energies' moved an energy of adsorption by up to 0.02 eV (0.7%), a wider cell (where the site was the same) by 0.006 eV (0.3%), and more held layers by 0.03 eV (1.1%), where the percentages are of those energies' mean size. Vibrations are taken on a rigid slab, so by the reduced mass the stretch of a bond to one of its N, other than H's, can be a quarter or more too low. The film is taken to be this form of the crystal, though it may grow in another, or be amorphous.", "method": "Plane-wave PAW DFT in our DFT code. rev-vdW-DF2 made the structures and vibrations, from starts that learned potentials proposed, and r²SCAN+rVV10, optB88-vdW and RPBE are single points on those structures. optB88-vdW is close kin to rev-vdW-DF2, so their agreement shows little, and RPBE has no dispersion, so it binds large fragments too weakly. A star marks what is adsorbed. Each fragment is alone in its cell on a clean face, where a film that grows is crowded and rough. Energies are electronic, with no zero-point energy unless they say so. The slab is Ta48N48, with its lowest 56 atoms held, in a cell of 1.12 nm² by 25 Å, with a dipole correction. Its k-mesh is 2×2 shifted for structures and 3×3 shifted for energies, which are extrapolated from a Gaussian smearing of 0.2 eV. Each energy had a search for lower electronic states. rev-vdW-DF2's also tested for a magnet, and the other methods have spin only where it found one. Wavenumbers are with the slab held still, so by the reduced mass the stretch of a bond to one of its atoms is too low, by up to about half where that atom is much the lighter. Reactants and products are each at their lowest found, and apart, from runs that aren't among those timed here. Atoms count as bonded within 1.22 times the sum of their covalent radii plus 0.1 Å, and hollows of different stacking aren't told apart.", "search": "The learned potential PET-MAD began 18 scans and 40 guesses with the bonds half made, and refined the lowest, which it also tried at 24 other places. Another learned potential climbed from 32 copies of the lowest tops. DFT tried 2 of the lowest paths, and a lower one may exist. Moves between sites and conformers are taken to be faster than the step. One calculator jumped between all these structures, which is the likely cause of any warning on its trajectory's energy.", "known_errors": ["Against 15 barriers of small molecules on Ru, Rh, Ir and NiAl, derived from measurements (three are those of functionals that match molecular beams, one of them RPBE), the mean absolute error was 0.41 eV (46% of the mean size) in rev-vdW-DF2, 0.50 (55%) in r²SCAN+rVV10, 0.35 (39%) in optB88-vdW and 0.16 (18%) in RPBE. On average rev-vdW-DF2 put the 7 from the gas 0.56 eV (77%) too low, the 5 splittings on the surface 0.29 eV (31%) too low and the 3 recombinations 0.28 eV (22%) too high. In rev-vdW-DF2, 29 differences between them of over 0.2 eV (0.87 on average) were 58% off, and 86% had the right sign. So rev-vdW-DF2 missed our pass mark (0.2 eV and 25%, with differences under 50% off and 85% right in sign). RPBE met it. Trends between faces are barely tested. No measured case had a halogen, a precursor or a large ligand, or was on Mo or a silicide.", "In all 26 whole reactions that were checked against tabulated enthalpies (of metal halides, carbonyls and RuO₄), all four methods put the way from the gaseous precursor to the film too far uphill, by a mean 1.6 to 1.9 eV a molecule (47% to 57% of the mean size). Their spread doesn't show this error, and how it's shared among the steps is unknown.", "A random 162 steps were searched again on PET-MAD alone, about three times as hard and from another seed. In rev-vdW-DF2 its top was over 0.1 eV lower (about 14% of a typical barrier) in 24, and that much higher in 11. Only 10 of the lower ones were converged saddles that lead to the products, and those were at most 0.5 eV lower.", "As a test of the program alone, VASP made r²SCAN+rVV10 single points on the same structures for 1099 steps of smaller fragments without spin. Its barriers differed from our DFT code's by a mean 0.004 eV (0.6% of their mean size), and by at most 0.03."], "outcome": "The top is a saddle that was converged on DFT's forces, with a negative curvature along its mode. DFT relaxations from its two sides gave the structures before and after it. Those could stop at 0.05 eV/Å, so either may be a shelf and no true minimum.", "top_above_the_reactants_eV": {"rev-vdW-DF2": 0.99, "r²SCAN+rVV10": 1.12, "optB88-vdW": 0.87, "RPBE": 1.12, "range": "0.25 eV, 24% of their mean size (0.25 eV without RPBE)"}, "reaction_energy_eV": {"rev-vdW-DF2": 0.17, "r²SCAN+rVV10": 0.17, "optB88-vdW": 0.16, "RPBE": 0.6, "range": "0.44 eV, 160% of their mean size (0.01 eV without RPBE)", "signs": "agree"}, "rates": {"about": "By transition-state theory, at kT/h over the highest in free energy of the top and the two sides, with no tunnelling, diffusion or count of equivalent paths. Where two fragments meet, a constant is per site, and is to be multiplied by both coverages. The adsorbate's atoms vibrate harmonically on a rigid slab, with imaginary modes and those under 50 cm⁻¹ raised to that, which understates the entropy of what is loosely bound.", "°C": [200, 300, 400], "forward": {"rev-vdW-DF2_zero_point_change_to_the_top_eV": -0.03, "rev-vdW-DF2_prefactor_over_the_top_at_300_°C_per_s": "1.5e+12", "log10_rate_constant_per_s": {"rev-vdW-DF2": [1.9, 3.7, 5.0], "r²SCAN+rVV10": [0.6, 2.6, 4.0], "optB88-vdW": [3.2, 4.8, 5.9], "RPBE": [0.6, 2.6, 4.0], "range": [2.6, 2.2, 1.9], "range_without_RPBE": [2.6, 2.2, 1.9]}}, "backward": {"rev-vdW-DF2_zero_point_change_to_the_top_eV": -0.03, "rev-vdW-DF2_prefactor_over_the_top_at_300_°C_per_s": "2.2e+13", "log10_rate_constant_per_s": {"rev-vdW-DF2": [5.0, 6.5, 7.5], "r²SCAN+rVV10": [3.5, 5.3, 6.5], "optB88-vdW": [6.1, 7.4, 8.3], "RPBE": [8.1, 9.1, 9.7], "range": [4.6, 3.8, 3.2], "range_without_RPBE": [2.6, 2.1, 1.8]}}}, "in_rev-vdW-DF2": {"apart": {"Ta(CH3O)(NH2)*": "Ta to 2 N and 4 Ta; N to 1 Ta", "Ta(NH2)*": "Ta to 2 N and 4 Ta; N to 1 Ta", "CH3O*": "O to 2 Ta"}, "along_the_path": {"before": {"eV_against_the_top_on_the_structures_mesh": -0.79, "parting_Ta1–O6_Å": 2.07, "bonded": "Ta to 1 N and 4 Ta; O to 1 Ta; N to 1 Ta"}, "top": {"eV_against_the_top_on_the_structures_mesh": 0.0, "parting_Ta1–O6_Å": 3.1, "bonded": "Ta to 1 N and 4 Ta; O to 1 Ta; N to 1 Ta"}, "after": {"eV_against_the_top_on_the_structures_mesh": -0.41, "parting_Ta1–O6_Å": 4.13, "bonded": "Ta to 1 N and 4 Ta; O to 2 Ta; N to 1 Ta"}}, "at_the_top": {"bonds_to_the_slab_Å": {"Ta1–N(s)": [2.16], "Ta1–Ta(s)": [2.66, 2.87, 2.96, 3.01], "O6–Ta(s)": [1.93], "N7–Ta(s)": [2.22]}, "own_bonds_Å": {"C2–H3": 1.1, "C2–H4": 1.1, "C2–H5": 1.1, "C2–O6": 1.41, "Ta1–N7": 2.12, "N7–H8": 1.03, "N7–H9": 1.03}, "bader_charge_e": -0.5, "bader_charges_e": {"Ta1": 0.68, "C2": 0.52, "H3": -0.0, "H4": 0.02, "H5": 0.03, "O6": -1.15, "N7": -1.31, "H8": 0.36, "H9": 0.36}, "work_function_eV": {"clean": 4.28, "with_it": 3.44}, "d_band_centre_of_the_bonded_atoms_when_clean_eV": 0.9, "largest_move_of_a_slab_atom_Å": 0.3, "wavenumbers_cm-1": "134i 57 71 97 113 127 156 168 234 352 438 471 577 661 756 1080 1127 1139 1414 1427 1432 1467 2895 2962 2972 3282 3366", "structure_Å": "Ta1 0.00 0.00 1.10; C2 -1.85 -3.02 2.35; H3 -1.45 -2.70 3.33; H4 -2.24 -4.04 2.44; H5 -2.68 -2.35 2.05; O6 -0.82 -2.98 1.39; N7 -0.31 2.02 1.68; H8 0.37 2.53 2.26; H9 -1.26 2.19 2.05; Ta(s) 1.12 0.08 -1.31; Ta(s) -2.22 0.03 -0.72; Ta(s) -0.29 -2.53 -0.41; Ta(s) -0.17 2.56 -0.47; N(s) 1.38 -1.41 0.23"}}, "run_times": ["a search for a fragment's poses with the learned potential PET-MAD (105 atoms): 879 s on 16 vCPUs (Intel Xeon).", "a search for a step's saddles with the learned potential PET-MAD (105 atoms): 1,641 s on 16 vCPUs (AMD EPYC).", "rev-vdW-DF2 search for a saddle and its ends in our DFT code, with the learned potential PET-MAD choosing the steps (105 atoms): 1,114 s on 16 vCPUs (AMD EPYC).", "rev-vdW-DF2 relaxation of a slab in our DFT code (96 atoms): 72 s on 16 vCPUs (AMD EPYC).", "rev-vdW-DF2 single point on a slab in our DFT code, with a search for lower electronic states, 3 runs (96 to 105 atoms): 51 to 2,025 s each on 16 vCPUs (Intel Xeon).", "r²SCAN+rVV10 single point on a slab in our DFT code, with a search for lower electronic states, 2 runs (96 to 105 atoms): 398 to 514 s each on 16 vCPUs (AMD EPYC, Intel Xeon).", "optB88-vdW single point on a slab in our DFT code, with a search for lower electronic states, 2 runs (96 to 105 atoms): 78 to 128 s each on 16 vCPUs (AMD EPYC).", "RPBE single point on a slab in our DFT code, with a search for lower electronic states, 2 runs (96 to 105 atoms): 114 to 153 s each on 16 vCPUs (Intel Xeon).", "searches for saddles and their ends with a learned potential, and not DFT (105 atoms): 43 s on one shared H100.", "rev-vdW-DF2 force constants of an adsorbate by finite differences in our DFT code, 2 runs (105 atoms): 799 to 828 s each on 16 vCPUs (AMD EPYC)."]}